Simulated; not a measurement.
{"formula": "CoPd2F9", "space_group": "C2", "property": "magnetic ground state among collinear orders", "method": {"name": "r²SCAN+U (U = 2.3 eV on Co)", "program": "our DFT code", "known_error": "On oxides and halides with a U in our tests, it told rightly whether a magnet has a net moment or is an antiferromagnet in 158 of 184, missed measured ordered moments by 0.3 μB on average, and gave an order to 10 of 11 that really have none. Its competing phases and elements may have used one too. Put on one zero, their energies agreed within 0.13 meV per atom in nine of ten, but about one magnetic run in fifty ended in another state."}, "notes": ["The moments are spins alone, and a site's is that within a sphere whose radius is about 0.4 of its atom's shortest bond.", "A label such as F3 counts that element's sites, in the structure's order.", "With a U, an order of the d orbitals can distort a crystal far more than it really does."], "caution": "Some of these results are doubtful; see the notes after them.", "values": {"magnetic_order": "ferrimagnetic", "kind_of_order_is_decided_in_this_method": true, "net_moment_μB_per_formula_unit": 2.0, "magnetisation_T": 0.16, "site_moments_μB": {"Co": 2.64, "Pd": -0.33, "F3": -0.05}, "list_of_orders": [{"order": "parallel spins on Co with Pd opposed", "energy_meV_per_magnetic_atom": -52}, {"order": "spins opposed in all of the Co–Co pairs at 4.86 Å, half at 4.91 Å and all at 7.20 Å", "energy_meV_per_magnetic_atom": -36}, {"order": "spins opposed in none of the Co–Co pairs at 4.86 Å, all at 4.91 Å and none at 7.20 Å", "energy_meV_per_magnetic_atom": -26}, {"order": "spins opposed in all of the Co–Co pairs at 4.86 Å, half at 4.91 Å and none at 7.20 Å", "energy_meV_per_magnetic_atom": -18.4}, {"order": "parallel spins", "energy_meV_per_magnetic_atom": 0}]}, "structure": {"cell": {"a": 8.57, "b": 4.865, "c": 7.201, "beta": 90.03}, "sites": [["Co", "2a", 0, 0, 0], ["Pd", "4c", 0.1722, 0.5047, 0.3358], ["F", "2b", 0, 0.6448, 0.5], ["F", "4c", 0.0253, 0.3266, 0.1736], ["F", "4c", 0.1543, 0.8574, 0.8208], ["F", "4c", 0.1619, 0.823, 0.1774], ["F", "4c", 0.171, 0.1743, 0.4986]], "relaxed_in": "r²SCAN+U (U = 2.3 eV on Co)", "starting_structure": "a calculated one, made by putting other elements into a structure from the Materials Project or the Crystallography Open Database and relaxing it with the learned potential PET-OMat"}, "ground_state": {"method": "r²SCAN+U", "program": "our DFT code", "energy_above_hull_meV_per_atom": 67}, "repeats": [{"of": "relaxation and ground state", "report": ["VASP relaxed CoPd₂F₉ again in r²SCAN+U, from our DFT code's structure and magnetic order, with VASP's own PAW files. Our DFT code's values are in brackets.", "It has space group C2, with a = 8.573 Å (8.570 Å), b = 4.864 Å (4.865 Å), c = 7.197 Å (7.201 Å), β = 90.11° (90.03°), and no atom shifted by more than 0.022 Å within the cell.", "Formation energy: −1.655 eV per atom (−1.659).", "Volume: 12.50 Å³ per atom (12.51).", "Gap: 0.00 eV (0.12).", "Largest site moment: 2.71 μB (2.64).", "VASP's U acts within its atomic spheres, on other orbitals than our DFT code's, so the codes differ more than they would without a U. VASP's fitted energies for Co and F were matched to our DFT code's results, so the formation energies agree partly by construction.", "In the repeat of the ground state's state, each element's largest moment in μB is Co 2.71 (2.64) and Pd 0.36 (0.33).", "The repeat ended in the magnetic order that it was started in.", "VASP can't search for the lowest filling of the d orbitals, so it was started from the one that our DFT code found, and kept that. Started from free atoms instead, it finds another filling, with no gap, 10 meV per atom higher."], "run_times": {"this_calculation": ["The learned potential PET-OMat, finite-difference Hessian to precondition DFT's relaxation (12 atoms): 11 s on 4 vCPUs (AMD EPYC).", "VASP, r²SCAN+U relaxation (12 atoms, 288 k-points, spin-polarised, 5 steps): 52 min on 32 vCPUs (AMD EPYC).", "VASP, r²SCAN+U single point (12 atoms, 288 k-points, spin-polarised): 13 min on 16 vCPUs (Intel Xeon).", "VASP, r²SCAN+U single point with band energies (12 atoms, 288 k-points, bands at 1,001 k-points, spin-polarised): 1.7 h on 16 vCPUs (AMD EPYC).", "Together these used 59 vCPU-hours."]}}], "notes_on_the_results": {"notes": ["By their coarse meshes of k-points, the list's energies can be several meV off.", "The crystal's relaxation began in space group P321 with 12 atoms in the primitive cell, and didn't keep that symmetry.", "The pairs that F bridges at over 140° are Co–F–Pd at 3.75 Å (143°), all opposed; and Pd–F–Pd at 3.78 Å (140°), all parallel.", "This is the lowest state found from 12 collinear starts. The list's distances and energies, per Co, are from rougher runs with fewer k-points, on the structure relaxed from parallel spins. With the two compared states relaxed and with the full k-points, the best other state whose large spins aren't parallel lies 5.0 meV per Co higher. The gap depends on the magnetic order: on the k-points of the final runs in r²SCAN+U, an order with opposed spins at +5.0 meV per Co has a gap about 0.4 eV wider than the given order's. The list leaves out further states, from +120 up.", "The electrons with a U may settle in several states, and this is the lowest that a search found in this cell. The orbitals with a U have less symmetry than the starting structure, and the atoms were free to follow. A run that starts from free atoms' orbitals, with high parallel spins, ends instead in a metal. That lies 3 meV per atom above the lowest state that a search of the orbitals finds, with both on a starting guess that a learned potential had relaxed and DFT hadn't.", "The crystal has moments on Pd, which has no U, and in our tests on such compounds so narrow a gap in r²SCAN+U was typically a seventh of HSE06's."]}}